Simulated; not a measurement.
{"formula": "CdTe", "space_group": "F-43m", "property": "relaxed structure and ground state", "method": {"name": "optB88-vdW", "program": "VASP 6.6.1", "in_general": "The crystal is relaxed with density functional theory in VASP, a plane-wave PAW code, using optB88-vdW, a nonlocal van der Waals functional, with spin. DFT starts from a learned potential's guess (PET-MAD or PET-OMat) where that lies near the starting structure, and from the starting structure too where the guess goes far. A few collinear magnetic orders are tried wherever a moment survives, and the relaxation keeps the starting symmetry unless such an order lowers it. All this is at 0 K, for perfectly ordered crystals, without zero-point energy, spin–orbit coupling or a Hubbard U. VASP gives the energies, forces and stresses, and our own optimiser moves the atoms and the cell, with the stress corrected for the finite cutoff.", "caveats": ["Spin–orbit coupling, which is left out, may narrow or close this gap. In our tests on 257 tellurides, pooled over methods from PBE and r²SCAN to hybrids and G₀W₀, it took 0.2 eV off the gap in the median, and up to 0.6."]}, "structure": {"cell": {"a": 6.586}, "sites": [["Cd", "4a", 0, 0, 0], ["Te", "4c", 0.25, 0.25, 0.25]], "relaxed_in": "optB88-vdW", "starting_structure": "a measured one from the Crystallography Open Database", "before_relaxation": {"space_group": "F-43m", "cell": {"a": 6.48}, "sites": [["Cd", "4a", 0, 0, 0], ["Te", "4c", 0.25, 0.25, 0.25]]}}, "values": {"volume_Å3_per_atom": 35.71, "density_g_per_cm3": 5.58, "formation_energy_eV_per_atom": -0.411, "band_gap_eV": 0.48, "least_direct_gap_eV": 0.48, "magnetic_order": "none"}, "measured": ["Measured at an unlisted temperature: a = 6.480 Å (Wyckoff, Crystal Structures, volume 1, 1963; COD 9008840). The relaxed volume is 5.0% larger."], "notes_on_the_results": {"notes": ["Relaxed CdTe: space group F-43m, 2 atoms in the primitive cell, 35.71 Å³ per atom, 5.58 g/cm³", "Neighbours: Cd has 4 Te at 2.85 Å [CdTe₄ tetrahedron]. Te has 4 Cd at 2.85 Å.", "Formation energy: −0.411 eV per atom, from hcp Cd (space group P6_3/mmc) and trigonal Te (space group P3_121).", "Magnetism: no moments survive from a start with parallel spins.", "Band gap (optB88-vdW): 0.48 eV, direct, at Γ. Spin–orbit coupling, which is left out, may narrow or close this gap. In our tests on 257 tellurides, pooled over methods from PBE and r²SCAN to hybrids and G₀W₀, it took 0.2 eV off the gap in the median, and up to 0.6."]}, "run_times": {"this_calculation": ["VASP, optB88-vdW single point, 2 runs (2 atoms): 13 s (4×4×4 k-mesh, spin-polarised, light settings) and 18 s (864 k-points) on 16 vCPUs (AMD EPYC).", "The learned potential PET-OMat, finite-difference Hessian to precondition DFT's relaxation, 2 runs (2 atoms): 6 to 8 s each on 4 vCPUs (AMD EPYC).", "VASP, optB88-vdW relaxation, 2 runs (2 atoms, 3 steps): 28 s (7×7×7 k-mesh) and 34 s (5×5×5 k-mesh) on 16 vCPUs.", "VASP, optB88-vdW single point with band energies (2 atoms, 7×7×7 k-mesh, bands at 74 k-points): 25 s on 16 vCPUs (Intel Xeon).", "Together these used 32 vCPU-minutes."]}}